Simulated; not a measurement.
{"material": "amorphous Tm₂O₃ on monolayer MoS₂", "family": "amorphous insulators on monolayer channels", "design": {"channel": "MoS2", "host": "Tm", "guest": null, "share": 0.3, "nitrogen": 0}, "what": "one periodic stack of amorphous Tm₂O₃ and monolayer MoS₂, with two interfaces", "formula": "Mo12Tm44H8O70S24", "method": "A stack is periodic, with one perfect trigonal prismatic sheet of 12 formula units between the two faces of a film of the insulator. The film was melted and quenched alone by the learned potential PET-MAD, with every mass set to 25 u, and four hydrogens on each face, which extra anions balance (two H₂O in an oxide). Restraints kept it within 21 Å, the anions apart, and each hydrogen on an anion near its face. That potential, with D3's dispersion, laid the sheet on the film and set the stack's height. Then r²SCAN+rVV10 relaxed its atoms for up to about eight steps at Γ, and r²SCAN at one other k-point lined up the sheet and the film's middle by the potentials at their atoms. The insulator's edges are medians over 6 cells of the glass alone, which PET-MAD quenched and r²SCAN relaxed. They are from PBE0 with 1/ε∞ of exact exchange, in one snapshot of PET-MAD's zero-point and 300 K vibrations. The sheet is cut from the 2H crystal, as r²SCAN+rVV10 relaxes that. Its edges are the free sheet's in HSE06, each moved as spin–orbit coupling moves r²SCAN's. The code is our DFT code, but for the crystal, the spin–orbit shifts and the glass's ε∞, which are VASP's.", "check_against_measurements": {"summary": "This method failed its check, against 20 barriers for holes by photoemission on MoS₂ and WS₂ of one or more layers. A change of insulator was 1.31 eV off (root mean square), where 0.5 was allowed and predicting no change gives 1.28. The values were 1.0 eV off, and the worst, one each of TiO₂ and ZnO, 2.5 eV. Three changes of channel on silica were 0.95 eV off, against 0.57. Six conduction edges by internal photoemission were from 0.4 eV too low to 1.4 eV too high. These figures are from before hydrogen was tethered to the anions in the melt. The channel's gap, which the barrier for electrons subtracts, is unchecked, as are the density, the permittivity and the bonds.", "properties": {}}, "known_limit": "Where our DFT code holds a lanthanide's 4f shell in the core, it uses pslibrary's PAW files with an added f projector. That projector was set by agreement with VASP, so a repeat in VASP isn't wholly independent.", "caveats": ["The barriers rest on the dipoles of the film's faces, which the potential and the assumed amount of hydrogen set, and the standard errors leave that out. The potential feels no long-range field, and nothing keeps a film unpolarised. So a stack's barriers are for the film's middle, between faces whose own can differ by 2 eV. An insulator that is grown on a sheet may meet it quite differently, and its screening of the sheet's gap isn't included.", "A stack has a gap if r²SCAN gives it over 0.3 eV at its one k-point. The others are averaged in, and the mean is unsound if they are the majority.", "The learned potential treated Tm as Lu. DFT has Tm with its 4f shell in the core, so the edges leave out any 4f levels.", "By our own rule, a cell is partly crystallised if its cations' strongest Bragg peak is over half a perfect crystal's. Glassy ones have 0.15 to 0.4 of it, and some lie between.", "The hybrid's gaps of these glasses can miss those of real films by about 2 eV either way. Silica's is 9.9 eV against a measured 8.9 (Afanas'ev and Stesmans, 2000).", "The quick quench leaves defects in some films, such as molecules of water, or silicon with under four anions."], "this_stack": {"electron_barrier_ev": 3.447, "hole_barrier_ev": 0.122, "r2scan_gap_at_one_k_point_ev": 1.038}, "mean_of_all_stacks": {"electron_barrier_ev": 3.193, "hole_barrier_ev": 0.374, "percent_with_a_gap": 100.0}, "partly_crystallised": false, "strongest_bragg_peak_of_the_cations": 0.368, "closest_pair_across_without_hydrogen": {"atoms": "S–O", "angstrom": 2.86}, "hydrogens_on_no_anion": 0, "oxygens_with_two_or_more_hydrogens": 0, "quench_ps": 14.7, "structure_from_learned_potential": {"lattice_angstrom": [[11.0, 0.0, 0.0], [-5.5, 9.526, 0.0], [0.0, 0.0, 23.897]], "sites_fractional": [["Mo", 0.172, 0.6906, 0.0606], ["S", 0.8365, 0.3589, 0.9968], ["S", 0.839, 0.36, 0.1252], ["Mo", 0.3371, 0.0223, 0.0597], ["S", 0.0059, 0.6891, 0.9948], ["S", 0.0059, 0.6929, 0.1253], ["Mo", 0.171, 0.19, 0.0585], ["S", 0.8363, 0.8562, 0.9937], ["S", 0.8369, 0.8549, 0.1218], ["Mo", 0.3377, 0.5236, 0.0591], ["S", 0.0047, 0.1925, 0.9944], ["S", 0.0035, 0.1899, 0.1235], ["Mo", 0.5041, 0.8563, 0.0602], ["S", 0.171, 0.5246, 0.995], ["S", 0.1731, 0.524, 0.1254], ["Mo", 0.5049, 0.3567, 0.0592], ["S", 0.1728, 0.0233, 0.9937], ["S", 0.1701, 0.024, 0.1242], ["Mo", 0.6679, 0.6873, 0.0585], ["S", 0.3384, 0.3572, 0.9938], ["S", 0.3383, 0.3574, 0.1234], ["Mo", 0.8382, 0.025, 0.0591], ["S", 0.5027, 0.6894, 0.994], ["S", 0.5035, 0.6888, 0.1243], ["Mo", 0.6704, 0.1909, 0.0609], ["S", 0.3376, 0.8562, 0.9951], ["S", 0.3386, 0.8578, 0.1257], ["Mo", 0.8387, 0.5266, 0.0605], ["S", 0.5042, 0.1887, 0.9948], ["S", 0.5017, 0.1887, 0.1244], ["Mo", 0.0066, 0.8565, 0.0585], ["S", 0.672, 0.5228, 0.9941], ["S", 0.6706, 0.5249, 0.125], ["Mo", 0.0057, 0.3586, 0.0602], ["S", 0.6722, 0.0272, 0.9961], ["S", 0.6727, 0.0236, 0.1247], ["Tm", 0.4413, 0.7623, 0.5316], ["Tm", 0.7995, 0.7926, 0.2397], ["O", 0.1644, 0.9478, 0.4684], ["Tm", 0.9889, 0.1751, 0.6056], ["O", 0.7697, 0.0082, 0.7969], ["O", 0.3842, 0.5198, 0.3123], ["O", 0.7139, 0.379, 0.5098], ["O", 0.2118, 0.3921, 0.8123], ["O", 0.6393, 0.6633, 0.8422], ["O", 0.3788, 0.2386, 0.5923], ["O", 0.6519, 0.2536, 0.6596], ["Tm", 0.875, 0.9757, 0.7257], ["O", 0.2871, 0.6877, 0.2742], ["O", 0.4188, 0.7301, 0.8004], ["Tm", 0.8461, 0.6918, 0.3635], ["O", 0.7278, 0.4496, 0.3536], ["O", 0.8746, 0.8906, 0.4109], ["Tm", 0.8646, 0.3392, 0.687], ["O", 0.6491, 0.9459, 0.4755], ["O", 0.2749, 0.677, 0.5878], ["Tm", 0.0133, 0.2225, 0.8282], ["Tm", 0.2841, 0.9066, 0.7193], ["O", 0.7052, 0.5585, 0.5972], ["Tm", 0.1844, 0.4631, 0.2796], ["O", 0.1564, 0.2707, 0.6645], ["O", 0.5062, 0.9872, 0.7161], ["Tm", 0.5059, 0.9507, 0.4049], ["O", 0.8713, 0.2369, 0.5602], ["O", 0.5051, 0.7466, 0.3905], ["O", 0.9112, 0.8387, 0.8001], ["O", 0.6416, 0.8445, 0.2358], ["Tm", 0.7404, 0.7726, 0.615], ["O", 0.914, 0.0088, 0.2462], ["Tm", 0.5187, 0.4321, 0.3191], ["O", 0.3749, 0.8857, 0.4856], ["Tm", 0.3393, 0.5347, 0.4103], ["Tm", 0.9061, 0.6802, 0.7473], ["O", 0.5593, 0.9742, 0.3149], ["Tm", 0.008, 0.2031, 0.3873], ["Tm", 0.1192, 0.058, 0.2666], ["O", 0.6765, 0.6597, 0.3065], ["O", 0.0154, 0.6148, 0.8042], ["O", 0.8638, 0.2074, 0.33], ["O", 0.0229, 0.6479, 0.5293], ["Tm", 0.788, 0.8874, 0.8624], ["O", 0.2912, 0.8804, 0.3745], ["Tm", 0.2723, 0.3118, 0.7406], ["Tm", 0.8454, 0.4026, 0.8165], ["O", 0.0148, 0.6474, 0.3811], ["O", 0.0013, 0.508, 0.2793], ["O", 0.0137, 0.4756, 0.6306], ["O", 0.5956, 0.9049, 0.8812], ["O", 0.1725, 0.2783, 0.2386], ["Tm", 0.6156, 0.035, 0.638], ["Tm", 0.5508, 0.2661, 0.7355], ["Tm", 0.1831, 0.0718, 0.6416], ["O", 0.1139, 0.1037, 0.559], ["Tm", 0.8132, 0.6035, 0.5194], ["O", 0.4723, 0.605, 0.4942], ["Tm", 0.4694, 0.1046, 0.2832], ["O", 0.9701, 0.3535, 0.765], ["Tm", 0.9997, 0.9783, 0.4866], ["O", 0.0805, 0.1124, 0.7665], ["O", 0.935, 0.9655, 0.64], ["Tm", 0.5567, 0.9952, 0.804], ["O", 0.8214, 0.8068, 0.5286], ["Tm", 0.1688, 0.7544, 0.4467], ["O", 0.4952, 0.4165, 0.7569], ["Tm", 0.1162, 0.9847, 0.8233], ["O", 0.1366, 0.1979, 0.4559], ["O", 0.2905, 0.9468, 0.8048], ["Tm", 0.7531, 0.0636, 0.265], ["O", 0.3384, 0.5299, 0.7159], ["Tm", 0.2782, 0.1406, 0.4054], ["O", 0.7822, 0.4546, 0.7367], ["O", 0.26, 0.9738, 0.2613], ["Tm", 0.113, 0.7097, 0.6188], ["O", 0.7223, 0.7483, 0.7092], ["O", 0.6373, 0.2138, 0.8047], ["O", 0.1689, 0.3844, 0.563], ["Tm", 0.2241, 0.5066, 0.6412], ["O", 0.4203, 0.3934, 0.4046], ["Tm", 0.5955, 0.3517, 0.43], ["O", 0.918, 0.3127, 0.8795], ["Tm", 0.6693, 0.7674, 0.4515], ["O", 0.4533, 0.212, 0.3513], ["O", 0.5576, 0.1074, 0.5627], ["O", 0.8239, 0.1236, 0.6749], ["O", 0.1294, 0.4175, 0.3638], ["Tm", 0.9019, 0.4096, 0.3636], ["Tm", 0.5975, 0.3265, 0.5875], ["Tm", 0.1906, 0.5713, 0.7771], ["O", 0.616, 0.1678, 0.4223], ["O", 0.9216, 0.317, 0.4465], ["Tm", 0.3472, 0.0338, 0.533], ["O", 0.2117, 0.587, 0.465], ["O", 0.0586, 0.8231, 0.6923], ["O", 0.1319, 0.1303, 0.3457], ["Tm", 0.0378, 0.4464, 0.52], ["O", 0.3252, 0.1351, 0.7129], ["O", 0.2037, 0.6802, 0.7006], ["O", 0.9766, 0.8079, 0.2883], ["Tm", 0.4948, 0.7446, 0.2989], ["Tm", 0.2859, 0.3013, 0.5247], ["Tm", 0.1593, 0.7715, 0.3034], ["O", 0.5948, 0.8429, 0.602], ["O", 0.0033, 0.0488, 0.8775], ["O", 0.664, 0.184, 0.2338], ["Tm", 0.7224, 0.1677, 0.4953], ["O", 0.2559, 0.9339, 0.6126], ["O", 0.7228, 0.599, 0.4411], ["Tm", 0.5369, 0.6242, 0.7582], ["O", 0.4734, 0.2983, 0.2468], ["O", 0.4079, 0.2168, 0.4825], ["H", 0.9355, 0.4808, 0.249], ["H", 0.1517, 0.2705, 0.1992], ["H", 0.4589, 0.3147, 0.2087], ["H", 0.6889, 0.2562, 0.2064], ["H", 0.5781, 0.5985, 0.8701], ["H", 0.4466, 0.7396, 0.8395], ["H", 0.5477, 0.8901, 0.9162], ["H", 0.9081, 0.3122, 0.9195]]}, "structure_after_r2scan": {"lattice_angstrom": [[11.0, 0.0, 0.0], [-5.5, 9.526, 0.0], [0.0, 0.0, 23.897]], "sites_fractional": [["Mo", 0.1536, 0.7098, 0.0582], ["S", 0.819, 0.3782, 0.9934], ["S", 0.8212, 0.3791, 0.1237], ["Mo", 0.3201, 0.0426, 0.0587], ["S", 0.9874, 0.7097, 0.9922], ["S", 0.9871, 0.7117, 0.1236], ["Mo", 0.1538, 0.2094, 0.0582], ["S", 0.8199, 0.8765, 0.9913], ["S", 0.8184, 0.874, 0.1209], ["Mo", 0.3189, 0.5425, 0.0569], ["S", 0.989, 0.2107, 0.9929], ["S", 0.9846, 0.2091, 0.1225], ["Mo", 0.4867, 0.8763, 0.0577], ["S", 0.1517, 0.5429, 0.992], ["S", 0.1538, 0.5426, 0.1235], ["Mo", 0.4865, 0.3763, 0.0581], ["S", 0.1557, 0.0442, 0.9925], ["S", 0.1524, 0.0424, 0.1239], ["Mo", 0.6509, 0.7085, 0.0564], ["S", 0.3199, 0.375, 0.9921], ["S", 0.3207, 0.3776, 0.1229], ["Mo", 0.8197, 0.0434, 0.0572], ["S", 0.4841, 0.709, 0.9916], ["S", 0.4852, 0.7084, 0.1225], ["Mo", 0.6535, 0.2107, 0.059], ["S", 0.3196, 0.8766, 0.9926], ["S", 0.3209, 0.8756, 0.1239], ["Mo", 0.8201, 0.5451, 0.0582], ["S", 0.4866, 0.2093, 0.9931], ["S", 0.4862, 0.2094, 0.1236], ["Mo", 0.988, 0.877, 0.0569], ["S", 0.6525, 0.5414, 0.9922], ["S", 0.6533, 0.5457, 0.1238], ["Mo", 0.9865, 0.3771, 0.0578], ["S", 0.6538, 0.0472, 0.9933], ["S", 0.6538, 0.0416, 0.1232], ["Tm", 0.4741, 0.7876, 0.5355], ["Tm", 0.7873, 0.7761, 0.2372], ["O", 0.1495, 0.9154, 0.4748], ["Tm", 0.0023, 0.1737, 0.6055], ["O", 0.8107, 0.0219, 0.7995], ["O", 0.3753, 0.5058, 0.3115], ["O", 0.7107, 0.3642, 0.5096], ["O", 0.2316, 0.4069, 0.8161], ["O", 0.629, 0.6768, 0.8457], ["O", 0.3896, 0.2303, 0.5856], ["O", 0.6806, 0.2612, 0.6629], ["Tm", 0.9085, 0.9768, 0.7274], ["O", 0.277, 0.6715, 0.2747], ["O", 0.4296, 0.7422, 0.8015], ["Tm", 0.8438, 0.6774, 0.3624], ["O", 0.7238, 0.4407, 0.3515], ["O", 0.8783, 0.8877, 0.41], ["Tm", 0.8952, 0.3458, 0.6919], ["O", 0.6494, 0.9375, 0.474], ["O", 0.304, 0.6826, 0.5933], ["Tm", 0.0317, 0.2252, 0.8321], ["Tm", 0.3082, 0.9276, 0.7167], ["O", 0.7188, 0.5504, 0.5999], ["Tm", 0.1732, 0.4439, 0.2798], ["O", 0.1815, 0.2717, 0.6632], ["O", 0.5271, 0.9855, 0.7179], ["Tm", 0.5057, 0.9451, 0.4039], ["O", 0.8695, 0.2224, 0.5619], ["O", 0.4977, 0.7402, 0.3885], ["O", 0.9274, 0.8262, 0.8089], ["O", 0.6309, 0.8319, 0.2303], ["Tm", 0.7568, 0.7711, 0.6172], ["O", 0.9038, 0.996, 0.2403], ["Tm", 0.5126, 0.4232, 0.3219], ["O", 0.3744, 0.8761, 0.4839], ["Tm", 0.3327, 0.526, 0.4087], ["Tm", 0.9639, 0.6909, 0.7525], ["O", 0.551, 0.9638, 0.3117], ["Tm", 0.002, 0.1731, 0.3851], ["Tm", 0.1086, 0.0376, 0.263], ["O", 0.6696, 0.6558, 0.3071], ["O", 0.0389, 0.6151, 0.8178], ["O", 0.8646, 0.1929, 0.3252], ["O", 0.0267, 0.6259, 0.5306], ["Tm", 0.8127, 0.8924, 0.8623], ["O", 0.2836, 0.8899, 0.3744], ["Tm", 0.2928, 0.3244, 0.743], ["Tm", 0.8609, 0.4047, 0.8238], ["O", 0.0156, 0.6361, 0.3785], ["O", 0.9921, 0.4909, 0.279], ["O", 0.0532, 0.4623, 0.6321], ["O", 0.6265, 0.9288, 0.8843], ["O", 0.1634, 0.2616, 0.2327], ["Tm", 0.6461, 0.044, 0.642], ["Tm", 0.5828, 0.2927, 0.738], ["Tm", 0.1997, 0.0801, 0.6439], ["O", 0.1274, 0.097, 0.558], ["Tm", 0.8176, 0.593, 0.5196], ["O", 0.4791, 0.6187, 0.4976], ["Tm", 0.4611, 0.097, 0.284], ["O", 0.9905, 0.3625, 0.7722], ["Tm", 0.9965, 0.9647, 0.4899], ["O", 0.1068, 0.1335, 0.7711], ["O", 0.9518, 0.9624, 0.6386], ["Tm", 0.5554, 0.9988, 0.8074], ["O", 0.8157, 0.791, 0.528], ["Tm", 0.1654, 0.7362, 0.4476], ["O", 0.5163, 0.4377, 0.759], ["Tm", 0.141, 0.9882, 0.817], ["O", 0.1364, 0.1707, 0.451], ["O", 0.3352, 0.967, 0.8055], ["Tm", 0.7432, 0.0547, 0.2614], ["O", 0.3443, 0.5406, 0.7149], ["Tm", 0.2603, 0.0816, 0.4018], ["O", 0.8138, 0.4673, 0.742], ["O", 0.2557, 0.9615, 0.2575], ["Tm", 0.1308, 0.6908, 0.6153], ["O", 0.7389, 0.7602, 0.71], ["O", 0.6518, 0.2241, 0.8078], ["O", 0.1757, 0.3669, 0.5551], ["Tm", 0.2598, 0.4891, 0.6304], ["O", 0.4353, 0.4071, 0.4111], ["Tm", 0.5908, 0.337, 0.4292], ["O", 0.9045, 0.286, 0.8865], ["Tm", 0.6667, 0.7534, 0.4487], ["O", 0.446, 0.204, 0.3532], ["O", 0.5575, 0.0893, 0.5658], ["O", 0.8562, 0.133, 0.6786], ["O", 0.1212, 0.3957, 0.3633], ["Tm", 0.893, 0.3854, 0.3651], ["Tm", 0.6077, 0.3159, 0.59], ["Tm", 0.2023, 0.5739, 0.7789], ["O", 0.6363, 0.167, 0.4163], ["O", 0.9207, 0.2921, 0.4459], ["Tm", 0.3424, 0.0197, 0.5359], ["O", 0.1985, 0.5648, 0.4619], ["O", 0.0989, 0.9109, 0.7236], ["O", 0.1332, 0.1113, 0.3416], ["Tm", 0.0364, 0.425, 0.5167], ["O", 0.3623, 0.1617, 0.7108], ["O", 0.1579, 0.6922, 0.7096], ["O", 0.9698, 0.7956, 0.2841], ["Tm", 0.4883, 0.7328, 0.297], ["Tm", 0.2929, 0.2844, 0.5142], ["Tm", 0.1523, 0.7582, 0.3025], ["O", 0.6221, 0.8533, 0.6056], ["O", 0.0297, 0.0517, 0.8794], ["O", 0.6573, 0.1827, 0.2321], ["Tm", 0.7222, 0.1568, 0.4951], ["O", 0.2509, 0.9196, 0.6196], ["O", 0.7291, 0.59, 0.4406], ["Tm", 0.5523, 0.643, 0.7575], ["O", 0.4675, 0.2951, 0.2454], ["O", 0.3989, 0.18, 0.474], ["H", 0.9152, 0.4594, 0.2531], ["H", 0.0841, 0.2238, 0.2075], ["H", 0.3999, 0.2979, 0.2205], ["H", 0.6758, 0.2688, 0.2145], ["H", 0.5979, 0.587, 0.8629], ["H", 0.4574, 0.7261, 0.8381], ["H", 0.5561, 0.8613, 0.909], ["H", 0.8236, 0.2108, 0.9047]]}, "definitions": "The barrier for holes is the channel's valence edge less the insulator's, and that for electrons is the insulator's conduction edge less the channel's. By our own rule, the glass's valence edge passes over one filled level for every 20 anions, which in oxides usually puts it 0.2 to 0.7 eV under the highest, and with nitrogen can put it further. Its conduction edge passes over up to as many empty levels that are spread over fewer than ten atoms.", "run_times": ["r²SCAN and HSE06 on the channel in our DFT code, 2 runs (3 to 12 atoms): 8 to 30 s each on 16 vCPUs (AMD EPYC, Intel Xeon).", "melt, quench and vibrations of the glass with PET-MAD, 6 runs (100 atoms): 1,040 to 2,305 s each on 4 vCPUs (AMD EPYC, Intel Xeon).", "r²SCAN relaxation of the glass in our DFT code, 6 runs (100 atoms): 101 to 878 s each on 16 vCPUs (AMD EPYC, Intel Xeon).", "levels of the glass in our DFT code, once with HSE06 and twice with dielectric-dependent PBE0, 6 runs (100 atoms): 205 to 472 s each on 16 vCPUs (AMD EPYC, Intel Xeon).", "melt and quench of the film with PET-MAD, 16 runs (122 atoms): 722 to 2,474 s each on 4 vCPUs (AMD EPYC, Intel Xeon).", "relaxation of the sheet on the film with PET-MAD and D3, 16 runs (158 atoms): 366 to 921 s each on 4 vCPUs (AMD EPYC).", "r²SCAN+rVV10 relaxation of the stack in our DFT code, 16 runs (158 atoms): 73 to 253 s each on 16 vCPUs (AMD EPYC, Intel Xeon)."]}